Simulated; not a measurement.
{"material": "amorphous HfAl₂O₅", "defect": "F in place of O", "method": "These results are calculated by density functional theory, in the hybrid HSE06 unless a key names another functional. The film is modelled by 6 periodic cells, with no surface, which were chosen from 8 for a low energy and a wide gap. First the learned potential PET-MAD-S 1.6 quenched them from the melt at about 70 K/ps, with springs to keep hot anions from pairing. r²SCAN then aged each by keeping whichever of over 100 local disturbances lowered it, and r²SCAN+rVV10 relaxed it to zero stress. Plain r²SCAN then relaxed its atoms once more. Each site is a random O atom of a cell. The film only relaxes about the defect, and isn't melted or annealed with it, so an impurity that was there during growth may be bonded otherwise. Our plane-wave PAW DFT code relaxed each charge at fixed volume and spin, first in r²SCAN (500 eV) from distorted starts and from the neighbouring charges' structures, and then in HSE06 (450 eV) from the best of those, at the k-point (¼, ¼, ¼), with Γ too for the band edges. Spin–orbit coupling and zero-point motion are left out. Charged cells have Kumagai and Oba's correction, and vertical levels that of Gake et al., both in our own code, with the film's dielectric constants from perturbation theory in r²SCAN, at Γ in one to three of its cells.", "known_error": "In our tests, mostly on vacancies, H and main-group guests in oxides and nitrides, a site's thermodynamic level in HSE06 moved by 0.05 eV in VASP at the same structures (root mean square), by 0.2 in a cell four times as large, and by 0.2 with 60% more starts, which moved a mean of six sites by 0.1. Most hardly moved, and a few by 1 eV or more. Those starts moved HSE06's vertical levels by 0.4 eV, and formation energies in both HSE06 and r²SCAN by 0.2, apart from two sites in Si₃N₄. Where we compared them, HSE06's gaps of such cells lay from about 1.5 eV under measured ones (SiO₂ and AlN) to about 1 over (Nb₂O₅), so whether a level near an edge is in a real film's gap isn't settled.", "check_against_measurements": "In HSE06, eleven vertical levels in amorphous oxides were 0.9 eV from measured absorption, photoemission and detrapping energies (root mean square), which misses our bar of 0.6, though an absorption also has the attraction that these leave out. The error in a change was 1.2 eV, against 2.1 for predicting none. HSE06's thermodynamic levels in two silicate glasses failed against redox potentials in melts: under 80% of pairs were in order, and changes were worse than predicting none. A melt compensates each charge and these cells don't, and the errors follow the defect's charge, by about 1 eV for each unit.", "definitions": "A level is the Fermi level at which two relaxed charges are equal in energy, whatever barrier lies between them. A vertical level keeps the atoms of its first charge, and has no attraction between electron and hole. Each method's edges are its own highest filled and lowest empty levels of the same cell with nothing added. They can be tail states, and they and the film's own traps can lie on the miscoordinated atoms that a fast quench leaves. U is the level at which a charge gains an electron less that at which it loses one. It is given only at sites where every carrier is on or beside the defect, so its mean needn't be the difference of the mean levels. A carrier counts as spread if under about half of it lies in a sphere of 15 atoms' volume. So small a cell can't hold a shallow, hydrogen-like state. A state with no unpaired electron is spin-restricted. Each method has its own state of each charge, which is the lowest that it found, except that one with a spread carrier has to be 0.7 eV lower to count, and one with a carrier trapped elsewhere 0.5 eV. Charges that weren't tried can be lower, as the film itself can trap further carriers. A bond is any contact within 0.45 Å of the covalent radii's sum that no third atom bridges at over 80°. Formation energies have the Fermi level at the method's own valence edge, and exchange atoms with F₂ molecules and O₂ molecules. They leave out what the glass itself gained, where undoing the defect shows a gain. An atom's spin or share is that in its Voronoi cell.", "charges_tried": ["+1", "0", "−1"], "site": "1 of 6", "place_angstrom": [1.08, 8.97, 11.05], "bonds_of_the_O_that_was_there_in_r2scan": "Hf at 2.10, Hf at 2.12, Hf at 2.17, Hf at 2.25 Å", "the_host_cells_atoms_by_number_of_bonds_in_r2scan": {"Al": {"4": 7, "5": 19, "6": 2}, "Hf": {"5": 1, "6": 4, "7": 8, "8": 1}, "O": {"2": 2, "3": 48, "4": 20}}, "structure_before_relaxing_made_from_the_r2scan_host": {"lattice_angstrom": [[10.701, 0.429, -0.087], [0.432, 10.55, 0.058], [-0.091, 0.06, 11.03]], "positions_angstrom": {"Al1": [8.18, 1.33, 3.96], "Al2": [1.84, 8.14, 5.42], "Al3": [6.03, 7.65, 1.26], "Al4": [7.5, 6.1, 3.25], "Al5": [4.05, 1.26, 1.24], "Al6": [1.04, 1.0, 4.58], "Al7": [5.02, 3.07, 10.17], "Al8": [5.67, 1.06, 7.17], "Al9": [3.54, 5.79, 11.49], "Al10": [9.41, 4.62, 0.32], "Al11": [4.93, 4.91, 3.36], "Al12": [7.87, 7.43, 9.69], "Al13": [9.04, 1.75, 6.68], "Al14": [6.92, 3.25, 7.72], "Al15": [5.75, 8.58, 8.24], "Al16": [3.57, 0.97, 8.9], "Al17": [7.53, 7.32, 6.59], "Al18": [1.52, 2.68, 6.97], "Al19": [4.56, 9.72, 5.93], "Al20": [3.55, 9.8, 3.42], "Al21": [8.38, 9.15, 2.15], "Al22": [6.75, 5.09, 10.49], "Al23": [5.56, 7.41, 4.66], "Al24": [1.27, 4.99, 5.55], "Al25": [7.17, 3.0, 2.05], "Al26": [10.53, 2.21, 2.16], "Al27": [9.54, 9.46, 4.95], "Al28": [5.02, 1.67, 4.08], "Hf29": [1.59, 10.29, 7.63], "Hf30": [3.28, 8.94, -0.15], "Hf31": [6.68, 10.73, 10.71], "Hf32": [8.6, 4.65, 5.59], "Hf33": [10.26, 10.85, 10.45], "Hf34": [10.01, 4.77, 8.39], "Hf35": [0.98, 8.99, 2.26], "Hf36": [10.34, 6.63, 2.71], "Hf37": [1.98, 3.88, 2.41], "Hf38": [4.54, 4.37, 6.23], "Hf39": [2.85, 7.07, 8.22], "Hf40": [10.35, 7.93, 7.48], "Hf41": [1.39, 2.87, 10.62], "Hf42": [0.49, 6.99, 10.68], "O43": [7.77, 4.12, 0.75], "O44": [2.21, -0.12, 9.38], "O45": [5.91, 6.91, 2.87], "O46": [2.28, 8.47, 3.8], "O47": [3.92, 5.57, 7.66], "O48": [8.78, 2.19, 2.43], "O49": [4.36, 7.45, 0.81], "O50": [1.09, 3.23, 8.57], "O51": [11.25, 6.41, 8.71], "O52": [6.91, 9.18, 9.52], "O53": [6.84, 9.27, 1.28], "O54": [7.34, 1.5, 7.35], "O55": [7.25, 6.62, 4.98], "O56": [9.96, 6.26, 0.68], "O57": [0.4, 1.39, 6.24], "O58": [4.9, 4.82, 10.82], "O59": [1.22, 8.4, 8.51], "O60": [2.63, 2.28, 1.32], "O61": [0.47, 9.01, 6.15], "O62": [5.11, 2.75, 7.21], "O63": [5.61, 2.14, 0.77], "O64": [2.95, 10.68, 4.95], "O65": [8.56, 2.8, 5.08], "O66": [6.7, 4.52, 6.45], "O67": [4.15, 0.7, 2.89], "O68": [4.6, 5.9, 4.83], "O69": [1.1, 2.42, 3.57], "O70": [1.18, 7.02, 1.69], "O71": [2.02, 4.62, 0.33], "O72": [8.42, 10.05, 3.61], "O73": [3.07, 8.68, 6.64], "O74": [6.48, 3.74, 9.33], "O75": [4.26, 8.16, 9.1], "O76": [5.04, 10.22, 7.71], "O77": [9.79, 9.53, 1.17], "O78": [8.03, 0.95, 10.65], "O79": [5.19, 0.65, 5.5], "O80": [3.66, 5.06, 2.17], "O81": [6.91, 6.78, 0.01], "O82": [4.58, 10.53, 11.15], "O83": [8.78, 3.42, 7.53], "O84": [1.17, 5.21, 3.82], "O85": [10.11, 3.74, 10.13], "O86": [3.32, 2.5, 9.88], "O87": [9.06, 6.25, 7.04], "O88": [5.36, 1.34, 9.22], "O89": [10.69, 4.52, 6.23], "O90": [0.11, 0.19, 3.27], "O91": [10.96, 1.52, 0.46], "O92": [6.58, 1.87, 3.36], "O93": [1.4, 6.61, 6.29], "O94": [8.47, 5.59, 9.7], "O95": [8.94, 0.54, 5.42], "O96": [8.76, 8.59, 6.32], "O97": [2.52, 6.86, 10.29], "O98": [2.85, 9.69, 1.76], "O99": [2.57, 1.3, 7.43], "O100": [10.47, 8.35, 3.78], "O101": [6.9, 7.16, 8.23], "O102": [4.43, 3.36, 4.22], "O103": [6.62, 4.52, 2.99], "O104": [9.51, 8.24, 9.44], "O105": [2.5, 3.84, 6.05], "O106": [8.4, 7.4, 2.43], "O107": [5.84, 8.25, 6.37], "O108": [10.1, 0.73, 8.36], "O109": [10.76, 3.94, 1.51], "O110": [9.09, 5.32, 3.73], "O111": [4.79, 8.92, 4.29], "F112": [1.08, 8.97, 11.05]}}, "gap_in_hse06_ev": 5.98, "gap_in_r2scan_ev": 4.72, "levels": [{"charges": "+1/0", "above_valence_edge_in_hse06_ev": 4.85, "below_conduction_edge_in_hse06_ev": 1.13, "above_valence_edge_in_r2scan_ev": 3.95, "notes_on_hse06": ["Here a carrier lies mainly on the film's atoms beyond the defect's first neighbours at charge 0, in a trap that the film has anyway or that the defect made."]}, {"charges": "0/−1", "above_valence_edge_in_hse06_ev": 4.12, "below_conduction_edge_in_hse06_ev": 1.85, "above_valence_edge_in_r2scan_ev": 3.33, "notes_on_hse06": ["Here a carrier lies mainly on the film's atoms beyond the defect's first neighbours at charge 0 and −1, in a trap that the film has anyway or that the defect made."]}, {"charges": "+1/−1", "above_valence_edge_in_hse06_ev": 4.49, "below_conduction_edge_in_hse06_ev": 1.49, "above_valence_edge_in_r2scan_ev": 3.64, "notes_on_hse06": ["Here a carrier lies mainly on the film's atoms beyond the defect's first neighbours at charge −1, in a trap that the film has anyway or that the defect made."]}], "states_in_hse06": [{"charge": "+1", "unpaired_electrons": 0, "lowest_of_the_charges_tried_at_fermi_levels": "below 4.49 eV", "formation_energy_in_hse06_ev": -3.06, "formation_energy_in_r2scan_ev": -2.19, "correction_included_in_hse06_ev": 0.14, "bonds_of_the_added_F": "Hf at 2.21, Hf at 2.24, Hf at 2.27, Hf at 2.49 Å", "unpaired_electrons_tried_in_either_method": [0], "starts": {"HSE06": 1, "r²SCAN": 7}, "largest_force_ev_per_angstrom": 0.021, "relaxed_positions_of_atoms_that_moved_over_0.15_angstrom": {"Al13": [8.97, 1.83, 6.55], "Hf33": [10.15, 10.98, 10.54], "O78": [7.96, 1.08, 10.7], "O108": [10.18, 0.69, 8.53]}}, {"charge": "0", "unpaired_electrons": 1, "carriers": "some trapped elsewhere in the film", "formation_energy_in_hse06_ev": 1.79, "formation_energy_in_r2scan_ev": 1.76, "bonds_of_the_added_F": "Hf at 2.17, Hf at 2.25, Hf at 2.37, Hf at 2.66 Å", "atoms_with_most_spin": [{"atom": "Hf42", "spin": 0.34, "from_the_added_atom_angstrom": 2.7, "bonds": "O at 2.05, O at 2.11, O at 2.14, O at 2.15, O at 2.23, O at 2.34, F at 2.66 Å"}, {"atom": "Hf34", "spin": 0.17, "from_the_added_atom_angstrom": 5.6, "bonds": "O at 2.05, O at 2.07, O at 2.11, O at 2.15, O at 2.17, O at 2.23, O at 2.31 Å"}], "other_minima": [{"uncorrected_energy_over_this_in_hse06_ev": 0.53, "unpaired_electrons": 1}, {"uncorrected_energy_over_this_in_hse06_ev": 0.59, "unpaired_electrons": 1, "carriers": "on or beside the defect"}, {"uncorrected_energy_over_this_in_hse06_ev": 0.76, "unpaired_electrons": 1, "carriers": "on or beside the defect"}], "unpaired_electrons_tried_in_either_method": [1], "starts": {"HSE06": 4, "r²SCAN": 11}, "largest_force_ev_per_angstrom": 0.045, "relaxed_positions_of_atoms_that_moved_over_0.15_angstrom": {"Al10": [9.39, 4.48, 0.25], "Hf33": [10.16, 11.0, 10.48], "Hf42": [0.49, 6.47, 10.65], "O51": [11.44, 6.38, 8.51], "O56": [9.89, 6.08, 0.83], "O70": [1.05, 7.1, 1.6], "O85": [9.95, 3.42, 10.09], "O104": [9.58, 8.0, 9.47], "O109": [10.86, 3.83, 1.42]}}, {"charge": "−1", "unpaired_electrons": 0, "carriers": "some trapped elsewhere in the film", "lowest_of_the_charges_tried_at_fermi_levels": "above 4.49 eV", "formation_energy_in_hse06_ev": 5.91, "formation_energy_in_r2scan_ev": 5.09, "correction_included_in_hse06_ev": 0.21, "bonds_of_the_added_F": "Hf at 2.14, Hf at 2.33, Hf at 2.42 Å", "trapped_pairs": [{"what": "a pair of electrons", "mainly_on": [{"atom": "Hf42", "share": 0.2, "from_the_added_atom_angstrom": 2.9, "bonds": "O at 2.05, O at 2.14, O at 2.15, O at 2.16, O at 2.25, O at 2.29 Å"}, {"atom": "Hf41", "share": 0.17, "from_the_added_atom_angstrom": 4.5, "bonds": "O at 2.06, O at 2.11, O at 2.14, O at 2.17, O at 2.19, O at 2.25 Å"}, {"atom": "Hf34", "share": 0.15, "from_the_added_atom_angstrom": 5.6, "bonds": "O at 2.04, O at 2.04, O at 2.08, O at 2.16, O at 2.20, O at 2.36, O at 2.56 Å"}, {"atom": "Al10", "share": 0.1, "from_the_added_atom_angstrom": 5.6, "bonds": "O at 1.80, O at 1.82, O at 1.89, O at 1.96, O at 1.96 Å"}]}], "unpaired_electrons_tried_in_either_method": [0, 2], "starts": {"HSE06": 1, "r²SCAN": 15}, "largest_force_ev_per_angstrom": 0.034, "relaxed_positions_of_atoms_that_moved_over_0.15_angstrom": {"Al10": [9.51, 4.39, 0.22], "Al16": [3.46, 1.09, 8.88], "Al25": [7.38, 3.11, 2.24], "Al26": [10.64, 2.18, 2.32], "Hf33": [10.14, 11.39, 10.48], "Hf35": [0.87, 9.21, 2.17], "Hf41": [1.3, 3.05, 10.62], "Hf42": [0.5, 6.32, 10.68], "O48": [8.91, 2.27, 2.62], "O50": [0.97, 3.14, 8.59], "O51": [11.46, 6.37, 8.48], "O56": [9.89, 6.01, 0.9], "O63": [5.45, 2.01, 0.65], "O70": [0.99, 7.22, 1.54], "O71": [2.07, 4.79, 0.46], "O77": [9.72, 9.74, 1.13], "O78": [7.85, 1.1, 10.68], "O85": [9.92, 2.92, 10.24], "O86": [3.24, 2.63, 9.82], "O90": [0.09, 0.19, 3.5], "O91": [11.04, 1.16, 0.91], "O94": [8.49, 5.33, 9.76], "O95": [8.82, 0.52, 5.54], "O103": [6.74, 4.56, 3.09], "O104": [9.56, 7.87, 9.45], "O109": [10.94, 3.76, 1.41], "F112": [1.02, 9.16, 10.89]}}]}